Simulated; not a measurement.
{"material": "amorphous SiO₂/largely crystalline HfO₂ with an oxide layer of 50% La and 50% Tm", "family": "dipole layers between amorphous silica and largely crystalline hafnia", "design": {"dopant": "La", "codopant": "Tm", "share": 50}, "added_cations_1e14_per_cm2": {"La": 3.63, "Tm": 3.63}, "method": "Learned potentials made this structure. NEP89 quenched the two films, and PET-MAD relaxed them, and then, with every mass set to 25 u, melted the middle of the stack at 5000 K, held it at 3200 K for 4.5 ps, cooled it to 1400 K in 9 ps and then to 100 K, and relaxed it. r²SCAN in our DFT code at 500 eV (PAW, Γ point, dipole correction) then relaxed it for up to 12 steps, towards 0.12 eV/Å. Atoms tagged 0 stayed where the potentials put them, and those tagged 2 moved as one body. The undoped stacks' and crystalline oxides' values were calculated beforehand in our DFT code, with the same PAW files. A threshold shift is the vacuum step of a blank, which is the same stack with a layer of HfO₂, less this stack's. The learned potential is poor for open 4f shells, so it melted Lu in place of Tm, and only the DFT relaxation tells the two apart. There Tm is trivalent, with its 4f electrons held in the core, so their levels are left out of the gap.", "check_against_measurements": "This method missed its check: for six elements, differences between mean shifts were 0.32 V off, where 0.25 was allowed and predicting no change gives 0.44. That supports a large change's direction, and not its size. The other quantities are unchecked. No measured shift was compared for Tm.", "limits": "There is no silicon channel, gate metal or fixed charge, and the layer was put at the interface by hand. The potentials have no explicit long-range electrostatics. PET-MAD's energies favour large dipoles more than r²SCAN's do, so it probably exaggerates differences between layers. The slab's free faces can set its gap. The melt's height is fixed by an assumed volume for each oxide, which the added thickness mostly repeats.", "note": "This is one small glass. Its step scatters from glass to glass by 0.6 to 1.2 V, depending on the layer, so only the mean of many is a prediction. A state's shares are as our DFT code divides it among the atoms, and another division would give other shares.", "caution": "Some of these results are doubtful; see the notes after them.", "zero_of_the_shifts": "The blank only adds HfO₂ to HfO₂, which should shift nothing, yet its vacuum step lies 0.26 ± 0.05 V from that of the stack with no layer, for an unknown cause. So the zero of these shifts is unsure by about that much, and those from the blank were mostly more negative than the measured ones.", "threshold_shift_of_all_cells_V": {"mean": -0.441, "standard_error": 0.075, "cells": 128, "mean_from_the_stack_with_no_layer": -0.177}, "r2SCAN": {"vacuum_step_hafnia_less_silica_eV": -2.101, "slab_gap_eV": 3.191, "highest_filled_state_shares": {"O": 0.95, "Si": 0.02, "Hf": 0.0, "Tm": 0.02, "La": 0.0}, "lowest_empty_state_shares": {"O": 0.4, "Si": 0.0, "Hf": 0.6, "Tm": 0.0, "La": 0.0}, "threshold_shift_V": 0.712, "largest_force_left_eV_per_angstrom": 0.154, "dopants": {"La": {"effective_coordination_number": 5.15, "oxygen_bond_angstrom": 2.402, "share_of_its_oxygens_on_Si": 0.38, "share_of_its_oxygens_on_Hf": 0.67}, "Tm": {"effective_coordination_number": 4.86, "oxygen_bond_angstrom": 2.195, "share_of_its_oxygens_on_Si": 0.82, "share_of_its_oxygens_on_Hf": 0.06}}, "Si_O_Si_bridges": 40, "oxygens_on_one_Si": 17, "O_O_bonds": 0}, "structure_from_the_learned_potentials": {"cell_angstrom": [10.5, 10.5, 29.0], "elements": "O O O Si O O Si Si O O O O O O Si O O Si Si O O O Si O O Si Si Si Si O O O Si Si O O O O O O O O O Si O Si O O O O O O Si Si Si O Si O Si O Si O O Si O Si Si O O O O O O O Hf O O O Hf O O O Hf O O O O Hf Hf Hf O Hf Hf Hf O Hf Hf O Hf O Hf Hf O O O Hf Hf O O O O O Hf O O O Hf O O O Hf Hf O Hf O Hf Hf O O O O O O O O O Hf O O O O O O O Tm Tm La O Tm O O O O O La O La O La Tm O O O O", "tags": "00101011101100111000011000001111010101111000110011001100011111110000110021212221121112122211212111211121221221111212221222212111111222112222121211111111111111111111", "positions_angstrom": [[1.993, 1.491, 8.675], [4.124, 2.274, 7.278], [3.89, 9.947, 12.472], [9.264, 4.665, 5.754], [9.077, 9.132, 10.163], [5.684, 2.677, 5.247], [4.783, 9.556, 9.302], [3.445, 7.051, 14.779], [4.867, 10.288, 15.008], [8.797, 4.752, 7.308], [0.463, 7.205, 11.883], [0.887, 5.816, 9.614], [2.145, 7.383, 7.738], [10.11, 0.345, 8.43], [5.332, 3.965, 9.741], [9.676, 9.1, 12.561], [3.763, 3.57, 9.383], [0.971, 0.713, 7.667], [4.201, 2.12, 5.672], [4.209, 0.537, 5.31], [8.827, 8.846, 5.763], [1.398, 1.34, 17.035], [8.725, 10.292, 9.042], [0.707, 1.694, 6.385], [6.186, 9.282, 5.743], [2.077, 8.446, 6.505], [9.853, 7.606, 6.073], [4.667, 9.713, 6.131], [1.987, 1.963, 13.426], [4.475, 7.984, 9.402], [6.054, 2.556, 10.181], [6.433, 4.585, 8.676], [0.854, 7.152, 8.703], [7.616, 2.344, 10.546], [7.365, 2.613, 7.377], [9.385, 6.572, 14.5], [4.688, 10.034, 7.719], [7.641, 5.035, 12.998], [0.847, 8.378, 9.738], [1.351, 9.834, 11.605], [2.508, 1.599, 11.917], [10.065, 7.369, 7.699], [2.804, 2.816, 5.099], [7.881, 3.848, 8.295], [3.53, 10.415, 9.993], [6.956, 3.573, 13.195], [1.689, 9.894, 7.11], [1.978, 3.761, 7.376], [1.088, 4.644, 12.051], [8.548, 3.379, 9.681], [3.549, 8.567, 5.83], [7.71, 10.076, 7.767], [2.78, 0.057, 11.379], [1.344, 5.968, 11.19], [2.926, 2.761, 8.245], [8.186, 3.61, 5.08], [1.425, 3.113, 5.991], [5.164, 5.01, 10.943], [3.626, 9.975, 14.064], [5.386, 3.482, 13.223], [6.502, 10.184, 15.321], [7.706, 3.113, 14.565], [7.77, 2.548, 12.132], [0.097, 8.775, 11.178], [9.304, 6.249, 5.337], [7.235, 2.443, 5.755], [7.643, 9.903, 6.156], [7.726, 0.898, 5.464], [8.17, 0.878, 10.166], [2.893, 6.323, 11.403], [0.268, 4.088, 5.42], [0.856, 7.983, 5.522], [8.234, 4.806, 23.867], [2.496, 0.628, 14.374], [1.69, 3.053, 23.491], [9.361, 1.291, 20.324], [8.232, 1.306, 23.863], [0.219, 10.054, 22.106], [9.605, 8.303, 22.392], [4.145, 1.272, 20.2], [2.858, 8.586, 14.377], [0.217, 3.055, 22.104], [5.383, 8.009, 17.721], [9.202, 10.053, 18.302], [9.301, 4.875, 20.08], [2.942, 10.061, 21.908], [1.357, 7.068, 18.522], [1.691, 10.054, 23.493], [1.691, 6.552, 23.487], [6.942, 6.553, 23.495], [2.557, 3.321, 13.96], [2.934, 3.062, 19.833], [4.357, 8.306, 22.389], [2.964, 10.099, 19.772], [2.985, 8.306, 23.859], [7.954, 9.999, 19.855], [8.022, 6.591, 19.656], [6.65, 6.342, 17.979], [6.938, 3.053, 23.492], [0.336, 9.047, 16.024], [0.09, 1.093, 18.595], [8.253, 2.674, 16.391], [0.542, 1.304, 23.919], [4.157, 6.411, 18.37], [2.985, 4.803, 23.857], [9.605, 1.304, 22.392], [0.554, 0.545, 15.509], [5.794, 8.307, 23.92], [5.467, 3.052, 22.101], [4.228, 9.712, 18.195], [6.731, 8.464, 19.409], [1.188, 9.729, 18.939], [8.055, 3.06, 19.772], [2.943, 6.555, 21.903], [9.38, 1.078, 16.238], [5.469, 6.555, 22.105], [4.352, 1.303, 22.392], [0.544, 4.806, 23.917], [9.216, 6.812, 18.008], [8.193, 10.054, 21.908], [6.94, 10.054, 23.491], [9.603, 4.804, 22.392], [8.235, 8.304, 23.865], [5.472, 4.812, 18.624], [0.544, 8.301, 23.918], [2.784, 6.435, 19.78], [10.44, 8.417, 18.009], [6.945, 1.233, 19.485], [9.29, 8.251, 20.224], [6.624, 8.999, 16.449], [6.821, 4.764, 20.065], [8.191, 6.554, 21.909], [0.219, 6.553, 22.098], [5.793, 4.804, 23.916], [6.886, 3.366, 17.852], [1.636, 1.559, 19.767], [4.356, 4.804, 22.387], [5.791, 1.303, 23.918], [2.938, 3.049, 21.904], [2.984, 1.305, 23.867], [4.166, 4.793, 20.313], [8.189, 3.057, 21.907], [1.728, 4.615, 19.523], [5.471, 10.055, 22.099], [7.549, 9.568, 11.81], [3.646, 4.575, 12.674], [9.929, 4.383, 13.733], [4.405, 6.413, 13.601], [0.432, 7.817, 14.1], [7.248, 9.747, 13.987], [4.107, 3.288, 18.182], [6.087, 9.815, 10.23], [6.682, 7.713, 12.181], [9.445, 2.816, 18.293], [5.255, 1.312, 17.841], [6.76, 1.099, 16.085], [0.136, 4.964, 17.868], [4.507, 7.333, 15.973], [7.095, 6.996, 14.218], [4.884, 7.106, 11.176], [9.717, 4.016, 15.995], [0.416, 1.816, 13.839], [3.653, 8.275, 20.308], [1.989, 6.345, 14.863]]}, "structure_after_r2SCAN": {"cell_angstrom": [10.5, 10.5, 29.0], "elements": "O O O Si O O Si Si O O O O O O Si O O Si Si O O O Si O O Si Si Si Si O O O Si Si O O O O O O O O O Si O Si O O O O O O Si Si Si O Si O Si O Si O O Si O Si Si O O O O O O O Hf O O O Hf O O O Hf O O O O Hf Hf Hf O Hf Hf Hf O Hf Hf O Hf O Hf Hf O O O Hf Hf O O O O O Hf O O O Hf O O O Hf Hf O Hf O Hf Hf O O O O O O O O O Hf O O O O O O O Tm Tm La O Tm O O O O O La O La O La Tm O O O O", "tags": "00101011101100111000011000001111010101111000110011001100011111110000110021212221121112122211212111211121221221111212221222212111111222112222121211111111111111111111", "positions_angstrom": [[1.993, 1.491, 8.675], [4.124, 2.274, 7.278], [3.789, 9.754, 12.468], [9.264, 4.665, 5.754], [9.052, 9.064, 10.143], [5.684, 2.677, 5.247], [4.727, 9.478, 9.28], [3.15, 6.715, 14.561], [4.638, 9.942, 15.048], [8.797, 4.752, 7.308], [0.266, 7.042, 11.748], [0.763, 5.748, 9.494], [2.145, 7.383, 7.738], [10.11, 0.345, 8.43], [5.329, 3.932, 9.722], [9.578, 8.957, 12.559], [3.74, 3.544, 9.414], [0.971, 0.713, 7.667], [4.201, 2.12, 5.672], [4.209, 0.537, 5.31], [8.827, 8.846, 5.763], [1.092, 0.743, 16.956], [8.737, 10.249, 9.024], [0.707, 1.694, 6.385], [6.186, 9.282, 5.743], [2.077, 8.446, 6.505], [9.853, 7.606, 6.073], [4.667, 9.713, 6.131], [1.828, 1.739, 13.436], [4.44, 7.904, 9.334], [6.026, 2.493, 10.088], [6.432, 4.581, 8.68], [0.854, 7.152, 8.703], [7.566, 2.25, 10.489], [7.365, 2.613, 7.377], [9.155, 6.167, 14.295], [4.688, 10.034, 7.719], [7.213, 4.524, 13.367], [0.854, 8.352, 9.749], [1.267, 9.687, 11.669], [2.399, 1.436, 11.93], [10.065, 7.369, 7.699], [2.804, 2.816, 5.099], [7.881, 3.848, 8.295], [3.432, 10.278, 9.984], [6.532, 3.062, 13.178], [1.689, 9.894, 7.11], [1.978, 3.761, 7.376], [0.852, 4.447, 11.894], [8.515, 3.335, 9.695], [3.549, 8.567, 5.83], [7.71, 10.076, 7.767], [2.69, -0.096, 11.372], [1.151, 5.798, 11.08], [2.926, 2.761, 8.245], [8.186, 3.61, 5.08], [1.425, 3.113, 5.991], [5.141, 4.946, 10.942], [3.419, 9.7, 14.033], [5.002, 2.99, 12.817], [6.256, 9.627, 15.377], [6.882, 2.237, 14.524], [7.663, 2.38, 12.101], [0.007, 8.678, 11.151], [9.304, 6.249, 5.337], [7.235, 2.443, 5.755], [7.643, 9.903, 6.156], [7.726, 0.898, 5.464], [8.143, 0.802, 10.132], [2.709, 6.114, 11.28], [0.268, 4.088, 5.42], [0.856, 7.983, 5.522], [7.592, 4.266, 23.684], [2.325, 0.383, 14.366], [1.047, 2.514, 23.308], [8.776, 0.724, 20.121], [7.589, 0.767, 23.68], [-0.424, 9.515, 21.923], [8.962, 7.764, 22.209], [3.53, 0.748, 20.007], [2.631, 8.307, 14.264], [-0.426, 2.516, 21.921], [4.849, 7.472, 17.615], [8.637, 9.505, 18.081], [8.7, 4.385, 19.893], [2.299, 9.522, 21.725], [0.805, 6.546, 18.289], [1.048, 9.515, 23.31], [1.048, 6.013, 23.304], [6.299, 6.014, 23.312], [2.341, 3.129, 13.947], [2.325, 2.525, 19.645], [3.714, 7.766, 22.206], [2.379, 9.575, 19.575], [2.342, 7.767, 23.676], [7.398, 9.488, 19.658], [7.455, 6.08, 19.495], [6.105, 5.8, 17.874], [6.295, 2.514, 23.309], [-0.038, 8.636, 15.867], [-0.483, 0.567, 18.353], [7.755, 2.137, 16.258], [-0.101, 0.766, 23.736], [3.616, 5.891, 18.233], [2.342, 4.264, 23.675], [8.962, 0.765, 22.209], [0.279, 0.129, 15.342], [5.151, 7.768, 23.737], [4.824, 2.514, 21.918], [3.686, 9.194, 18.023], [6.153, 7.96, 19.264], [0.582, 9.201, 18.802], [7.433, 2.501, 19.59], [2.301, 6.016, 21.72], [9.158, 0.7, 16.16], [4.826, 6.016, 21.922], [3.709, 0.764, 22.209], [-0.099, 4.267, 23.734], [8.652, 6.358, 17.833], [7.55, 9.515, 21.725], [6.297, 9.515, 23.309], [8.96, 4.265, 22.209], [7.592, 7.765, 23.682], [4.906, 4.272, 18.478], [-0.099, 7.762, 23.735], [2.196, 5.901, 19.583], [9.924, 7.922, 17.753], [6.334, 0.717, 19.349], [8.674, 7.734, 20.089], [6.229, 8.269, 16.275], [6.211, 4.188, 19.942], [7.549, 6.015, 21.726], [-0.424, 6.014, 21.915], [5.15, 4.265, 23.733], [6.335, 2.853, 17.679], [1.011, 1.054, 19.597], [3.713, 4.264, 22.204], [5.148, 0.764, 23.735], [2.295, 2.51, 21.722], [2.341, 0.766, 23.684], [3.553, 4.257, 20.141], [7.546, 2.518, 21.725], [1.144, 4.093, 19.299], [4.828, 9.516, 21.916], [7.434, 9.363, 11.824], [3.366, 4.292, 12.45], [9.62, 3.998, 13.52], [4.218, 6.15, 13.449], [0.163, 7.474, 13.949], [7.062, 9.384, 14.036], [3.532, 2.77, 18.014], [5.997, 9.734, 10.26], [6.581, 7.483, 12.134], [8.889, 2.32, 18.158], [4.651, 0.809, 17.622], [6.571, 0.351, 16.382], [-0.494, 4.473, 17.718], [4.016, 6.84, 15.895], [6.838, 6.652, 14.188], [4.713, 7.0, 11.145], [9.094, 3.552, 15.761], [0.239, 1.554, 13.78], [3.049, 7.747, 20.125], [1.713, 6.005, 14.479]]}, "notes_on_the_results": {"known_limit": "Where our DFT code holds a lanthanide's 4f shell in the core, it uses pslibrary's PAW files with an added f projector. That projector was set by agreement with VASP, so a repeat in VASP isn't wholly independent. "}, "run_times": ["melt and quench of 2 cells with the learned potential PET-MAD, 64 runs (164 atoms): 2,121 to 5,505 s each on 4 vCPUs (AMD EPYC, Intel Xeon).", "r²SCAN relaxation in our DFT code, 128 runs (164 atoms): 119 to 1,366 s each on 16 vCPUs (AMD EPYC, Intel Xeon).", "HSE06 single point in our DFT code, 4 runs (164 atoms): 464 to 1,400 s each on 16 vCPUs (AMD EPYC, Intel Xeon)."]}